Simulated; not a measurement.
{"formula": "PdCu5Al6", "space_group": "Cmmm", "property": "plasma frequency and Fermi velocity", "method": {"name": "r²SCAN", "program": "The DFT code and BoltzTraP2 26.3.1", "known_error": "In our tests on 28 metals, its plasma frequencies missed the measured ones by 13% in the median and were mostly too high, most of all in the magnets Fe and FeSn, at 1.7 and 2.6 times the measured."}, "notes": ["BoltzTraP2 interpolated the bands from 10958 irreducible k-points. The sums over the Fermi surface are at 300 K, without spin–orbit coupling. The plasma frequency is Drude's, unscreened. All electrons are taken to have one mean free path λ, which isn't calculated. Correlations that make electrons heavier are left out."], "values": {"plasma_frequency_eV": 5.31, "rms_fermi_velocity_1e5_m_per_s": 8.41, "resistivity_times_mean_free_path_1e-16_ohm_m2": 16.2, "lowest_plasma_frequency_eV": 4.97, "highest_plasma_frequency_eV": 5.53, "resistivity_times_mean_free_path_along_best_axis_1e-16_ohm_m2": 14.6, "resistivity_times_mean_free_path_along_worst_axis_1e-16_ohm_m2": 17.7}, "structure": {"cell": {"a": 4.245, "b": 12.659, "c": 5.863}, "sites": [["Pd", "2a", 0, 0, 0], ["Cu", "2d", 0, 0, 0.5], ["Cu", "4i", 0, 0.3336, 0], ["Cu", "4j", 0, 0.3329, 0.5], ["Al", "4l", 0, 0.5, 0.2567], ["Al", "8n", 0, 0.169, 0.251]], "relaxed_in": "r²SCAN", "starting_structure": "a calculated one from the Alexandria database"}, "ground_state": {"method": "r²SCAN", "program": "dft", "energy_above_hull_meV_per_atom": 41, "magnetic_order": "none"}, "notes_on_the_results": {"notes": ["The plasma frequency is 5.53 eV along a, 5.43 along b and 4.97 along c, with a root mean square of 5.31. On their own k-mesh, these sums have 0.20 states per eV and atom at the Fermi level.", "The resistivity times λ is 14.6 × 10⁻¹⁶ Ω m² along a, 16.5 along b and 17.7 along c, with a harmonic mean of 16.2."]}, "run_times": {"this_property": ["r²SCAN single point with band energies, 25 runs (12 atoms, 320 k-points): from 8 s (bands at 99 k-points) to 24 s (bands at 996 k-points) on 16 vCPUs (AMD EPYC), summing to 7.0 min.", "BoltzTraP2, band interpolation and Boltzmann transport, 4 runs (12 atoms, 7 bands): from 13 s (99 irreducible k-points) to 27 s (1,530 irreducible k-points) on 4 vCPUs (AMD EPYC), summing to 75 s.", "BoltzTraP2, band interpolation and Boltzmann transport, 2 runs (12 atoms, 7 bands): 58 s (4,048 irreducible k-points) and 6.7 min (10,958 irreducible k-points) on 32 vCPUs (Intel Xeon).", "Together these used 6.0 vCPU-hours."]}}